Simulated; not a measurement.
{"formula": "Cu2HgSiTe4", "space_group": "I-42m", "property": "piezoelectric response", "method": {"name": "r²SCAN+rVV10, from the Berry phases and stresses of strained cells, the Born charges and the vibrations at Γ, at 0 K, with the response to a field in r²SCAN", "program": "dft", "known_error": "In our tests of r²SCAN on three crystals like wurtzite, d₃₃ was 2 to 20% from the measured one, and a soft crystal's coefficients, or those whose electrons' and atoms' parts largely cancel, can be much further off."}, "notes": ["The coefficients are the independent ones of one domain, in Voigt's notation, with x along a and y in the plane of a and b. e is for a held strain, and d for a free crystal.", "The values leave out spin–orbit coupling.", "The remaining notes are on the crystal's structure and ground state.", "The ground state's two gaps alone don't show whether spin–orbit coupling has inverted the bands.", "r²SCAN+rVV10 puts Cu's and Ag's filled d levels too high, so such a compound's gap is typically 0.6 to 1.1 eV too narrow, and can close.", "With spin–orbit coupling a gap in r²SCAN+rVV10 is usually too narrow, unless the bands are inverted, so it needn't be nearer the real one than the gap without."], "caution": "Some of these results are doubtful; see the notes after them.", "values": {"largest_longitudinal_e_C_per_m2": null, "largest_longitudinal_d_pC_per_N": null, "largest_shear_d_pC_per_N": null, "size_of_hydrostatic_d_pC_per_N": null, "largest_longitudinal_g_mV_m_per_N": null, "largest_thickness_coupling_k2_percent": null, "largest_shear_thickness_coupling_k2_percent": null, "largest_clamped_film_e31f_C_per_m2": null, "largest_harvesting_figure_GPa": null, "e_C_per_m2": null, "d_pC_per_N": null}, "structure": {"cell": {"a": 6.117, "c": 11.78}, "sites": [["Cu", "4d", 0, 0.5, 0.25], ["Hg", "2a", 0, 0, 0], ["Si", "2b", 0, 0, 0.5], ["Te", "8i", 0.2295, 0.2295, 0.3646]], "relaxed_in": "r²SCAN+rVV10", "starting_structure": "a calculated one from the Materials Project"}, "ground_state": {"method": "r²SCAN+rVV10", "program": "dft", "energy_above_hull_meV_per_atom": 0, "magnetic_order": "none"}, "notes_on_the_results": {"notes": ["The numbers that follow are only as calculated, and are too unsure to count as results. The response to a field didn't converge with the k-points. The DFT code puts the error of ε∞ at 4.4.", "Piezoelectric stress coefficients, with x along a and y in the plane of a and b: e₁₄ = −0.16 and e₃₆ = 0.05 C/m². Strain coefficients, for a free crystal, as calculated but too unsure to count: d₁₄ = −4.9 and d₃₆ = 1.6 pC/N.", "Elastic constants, with the atoms free and no field: C₁₁ = 77.9, C₁₂ = 46.5, C₁₃ = 48.0, C₃₃ = 74.5, C₄₄ = 32.9 and C₆₆ = 33.2 GPa.", "The longitudinal e is largest in size along (x, y, z) = (0.58, 0.58, 0.58), at −0.10 C/m². Of that, +0.69 comes from the electrons with the atoms held, and −0.79 from the atoms' shifts.", "A plate's most nearly longitudinal thickness vibration has a coupling k² of up to 0.1%, with the plate's normal along (x, y, z) = (0.59, 0.59, 0.56). Along it, the static permittivity with the cell held is 16.8, and the stiffness against stretching is 101 GPa. A shear thickness vibration's k² is up to 0.5%, with the normal along the lattice's [110].", "In a film that its substrate holds in the plane, the transverse coefficient e₃₁,f, which is the charge on its faces for a stretch in the plane, is up to 0.16 C/m² in size, with the film's normal along a. The harvesting figure e₃₁,f²/ε is up to 0.2 GPa, with the normal along (x, y, z) = (0.49, 0.49, 0.72), where the film's relative permittivity is 16.4.", "In size, the largest longitudinal d is 1.6 pC/N, along (x, y, z) = (0.58, 0.58, 0.58). The largest voltage coefficient g of a plate with electrodes on its faces, which is d over the free crystal's permittivity, both along its normal, is 10.6 mV m/N, along (x, y, z) = (0.57, 0.57, 0.60). The largest shear coefficient of any cut is 4.9 pC/N in size, with the field along a, and the shear in the plane normal to the field. The crystal isn't polar, so an equal pressure on all sides gives no polarisation.", "The electrons' and the atoms' parts largely cancel, so e and the figures that follow from it are rough."]}, "run_times": {"this_property": ["r²SCAN+rVV10 finite-difference Γ-point phonons with their ground state (8 atoms, 200 k-points): 2.8 min on 16 vCPUs (AMD EPYC).", "r²SCAN DFPT permittivity and Born charges with their ground state (8 atoms, 200 k-points, 800-point k-mesh for the field's response in a reduced basis): 5.8 min on 16 vCPUs (Intel Xeon).", "r²SCAN DFPT permittivity and Born charges with their ground state (8 atoms, 800 k-points, 1,920-point k-mesh for the field's response in a reduced basis): 26 min on 32 vCPUs (AMD EPYC).", "r²SCAN+rVV10 single point with Berry-phase polarisation (8 atoms, 8×8×8 k-mesh): 1.7 min on 4 vCPUs (AMD EPYC).", "r²SCAN+rVV10 single point with Berry-phase polarisation, 4 runs (8 atoms, 8×8×8 k-mesh): 43 to 65 s each on 16 vCPUs, summing to 3.6 min.", "Together these used 17 vCPU-hours."]}}